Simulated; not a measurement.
{"formula": "Ag2MgGeO4", "space_group": "I-4", "property": "surface energy and band edges", "of": {"face": "(1 0 0)", "termination": "O, with O at 0.36 Å and Ag2MgGe at 1.18 Å beneath it as cut"}, "method": {"name": "r²SCAN on a slab, with HSE06 for the band edges that are marked so", "program": "dft", "known_error": "In our tests on ten faces, ionisation energies were on average 0.4 eV off in HSE06 and 0.8 in r²SCAN, and up to 1.1 and 1.7 too low (MgO), and seven faces' affinities 0.3 and 0.4 eV off on average, and up to 0.9 and 1.2; the surface energy is untested."}, "notes": ["The band edges are the crystal's own, and leave out the face's states in the gap.", "The cut parts a slightly buckled plane of atoms, and a face that ends in the whole plane can have very different values.", "The cut breaks 13.8 Ag–O (2.37 to 2.40 Å) and 4.6 Mg–O (1.95 Å) bonds per nm², for the two new faces together.", "The slab is bare and stoichiometric. A learned potential (PET-OMat) chose its cut and starting positions, from which r²SCAN relaxed it, with its middle held. A reconstruction may have been missed.", "The remaining notes are on the crystal's structure and ground state.", "r²SCAN puts Cu's and Ag's filled d levels too high, so such a compound's gap is typically 0.8 to 1.5 eV too narrow, and can close."], "values": {"surface_energy_J_per_m2": 1.01, "ionisation_energy_eV": 6.66, "electron_affinity_eV": 5.85, "ionisation_energy_hse06_eV": 7.54, "electron_affinity_hse06_eV": 5.57, "gap_at_face_eV": 0.4, "filled_surface_states_above_valence_top_eV": 0.41, "tensile_surface_stress_averaged_over_directions_N_per_m": 0.4, "outer_atoms_move_out_from_slab_middle_A": {"O": -0.37}}, "structure": {"cell": {"a": 5.054, "c": 8.599}, "sites": [["Ag", "2a", 0, 0, 0], ["Ag", "2c", 0, 0.5, 0.25], ["Mg", "2b", 0, 0, 0.5], ["Ge", "2d", 0, 0.5, 0.75], ["O", "8g", 0.1624, 0.2665, 0.6324]], "relaxed_in": "r²SCAN", "starting_structure": "a calculated one from the Alexandria database", "slab": {"atoms": 56, "thickness_A": 17.7, "surface_cell": {"a": 5.05, "b": 8.6, "gamma": 90.0}}}, "ground_state": {"method": "r²SCAN", "program": "dft", "energy_above_hull_meV_per_atom": 42, "magnetic_order": "none"}, "run_times": {"this_property": ["The learned potential PET-OMat, first guess at the structure, which DFT may not use (8 atoms): 7 s on 4 vCPUs (Intel Xeon).", "The learned potential PET-OMat, screening and relaxations of candidate slabs, 5 runs (at most 128 atoms): from 1.9 min (1 face) to 11 min (14 faces) on 16 vCPUs (AMD EPYC), summing to 19 min.", "r²SCAN single point, 22 runs: from 9 s (16 atoms, 144 k-points) to 8.8 min (80 atoms, 66 k-points, cell with vacuum) on 16 vCPUs, summing to 45 min.", "r²SCAN single point, 4 runs: from 24 s (8 atoms, 360 k-points) to 91 s (40 atoms, 8 k-points, cell with vacuum) on 4 vCPUs (Intel Xeon), summing to 3.4 min.", "r²SCAN single point, 4 runs: from 26 s (8 atoms, 312 k-points) to 3.8 min (40 atoms, 24 k-points, cell with vacuum) on 4 vCPUs (Intel Xeon), summing to 6.5 min.", "r²SCAN single point (16 atoms, 990 k-points): 5 s on one H100 GPU.", "r²SCAN relaxation in a fixed cell (40 atoms, 15 k-points, cell with vacuum, 7 steps): 6.7 min on 4 vCPUs (AMD EPYC 7R43).", "r²SCAN relaxation in a fixed cell, 3 runs (15 k-points, cell with vacuum): from 1.8 min (48 atoms, 8 steps) to 3.2 min (80 atoms, 7 steps) on 16 vCPUs (Intel Xeon), summing to 6.8 min.", "r²SCAN single point with band energies, 2 runs (bands at 22 k-points, cell with vacuum): 88 s (80 atoms, 18 k-points) and 2.6 min (56 atoms, 24 k-points) on 16 vCPUs.", "r²SCAN single point with band energies, 2 runs (8 atoms, bands at 1 k-point): 9 s (128 k-points) and 11 s (6×6×6 k-mesh) on 4 vCPUs (Intel Xeon).", "HSE06 single point with band energies (8 atoms, 128 k-points, bands at 1 k-point): 27 s on 16 vCPUs (Intel Xeon).", "HSE06 single point, 2 runs (8 k-points, cell with vacuum): 60 s (40 atoms) and 2.1 min (48 atoms) on 16 vCPUs (AMD EPYC).", "Together these used 22 vCPU-hours and 5 s of an H100.", "These runs were for 7 cuts of its faces together."]}}